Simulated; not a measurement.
{"formula": "CsReF6", "space_group": "R-3", "property": "infrared spectrum", "method": {"name": "r²SCAN, from the harmonic vibrations at Γ and the Born charges, with those charges from Berry phases, and with the electronic permittivity in HSE06", "program": "dft", "known_error": "In our tests of r²SCAN on 200 measured infrared and Raman lines of 41 crystals, half of the frequencies were within 1.6% and nine in ten within 7%, soft ones worst, but no intensity was compared with a measurement; none of those tests was on a magnet."}, "notes": ["In our tests HSE06's electronic permittivity was 5% below the measured one in MnO, and 7 to 25% below PBEsol+U's in four oxides.", "By symmetry, the optical modes are 3Ag + 3Eg, seen in Raman spectra alone; and 4Au + 4Eu, seen in infrared spectra alone.", "Only a few kinds of bond are examined in naming a mode's motion, so it may also stretch others.", "The magnetic order has less symmetry than the atoms, and the modes are averaged over its domains, so any splitting that it causes is left out.", "The lines are at their harmonic, transverse frequencies. Stability away from Γ wasn't calculated. Intensities are areas, averaged over directions and for a mole of the formula as it's written. A relative one has the largest as 100, and is null where symmetry forbids the line. Brackets give the direction of the field that is absorbed. Only the main shares of the kinetic energy are given.", "The values leave out spin–orbit coupling.", "The remaining notes are on the crystal's structure and ground state.", "The magnetic orders were compared without spin–orbit coupling, which is strong on Re, and can change which is lowest.", "r²SCAN can choose the wrong magnetic order, or give one to a crystal that really has none."], "caution": "The crystal's structure or ground state is in some doubt; see the notes after the results.", "structure": {"cell": {"a": 7.857, "c": 8.057}, "sites": [["Cs", "3a", 0, 0, 0], ["Re", "3b", 0, 0, 0.5], ["F", "18f", 0.0501, 0.2146, 0.639]], "relaxed_in": "r²SCAN", "starting_structure": "a measured one from the Crystallography Open Database"}, "values": {"infrared_active_lines": 8, "strongest_line_cm-1": 599, "its_intensity_km_per_mol": 946, "total_intensity_km_per_mol": 1689, "highest_polar_longitudinal_frequency_cm-1": 664, "lines": [{"frequency_cm-1": 66, "symmetry": "Eu (⊥ c)", "relative_intensity": 5, "raman_active": false, "kinetic_energy": "Cs 69%, Re 19%"}, {"frequency_cm-1": 67, "symmetry": "Au (∥ c)", "relative_intensity": 3, "raman_active": false, "kinetic_energy": "Cs 69%, Re 17%"}, {"frequency_cm-1": 75, "symmetry": "Ag", "relative_intensity": null, "raman_active": true, "kinetic_energy": "F 100%", "motion": "turns ReF₆ groups"}, {"frequency_cm-1": 79, "symmetry": "Eg", "relative_intensity": null, "raman_active": true, "kinetic_energy": "F 100%", "motion": "turns ReF₆ groups"}, {"frequency_cm-1": 184, "symmetry": "Au (∥ c)", "relative_intensity": 0, "raman_active": false, "kinetic_energy": "F 100%", "motion": "bends ReF₆ groups"}, {"frequency_cm-1": 190, "symmetry": "Eu (⊥ c)", "relative_intensity": 0, "raman_active": false, "kinetic_energy": "F 99%", "motion": "bends ReF₆ groups"}, {"frequency_cm-1": 200, "symmetry": "Ag", "relative_intensity": null, "raman_active": true, "kinetic_energy": "F 100%", "motion": "bends ReF₆ groups"}, {"frequency_cm-1": 207, "symmetry": "Eg", "relative_intensity": null, "raman_active": true, "kinetic_energy": "F 100%", "motion": "bends ReF₆ groups"}, {"frequency_cm-1": 233, "symmetry": "Eu (⊥ c)", "relative_intensity": 10, "raman_active": false, "kinetic_energy": "F 79%, Re 21%", "motion": "bends ReF₆ groups"}, {"frequency_cm-1": 253, "symmetry": "Au (∥ c)", "relative_intensity": 7, "raman_active": false, "kinetic_energy": "F 78%, Re 22%", "motion": "bends ReF₆ groups"}, {"frequency_cm-1": 584, "symmetry": "Eg", "relative_intensity": null, "raman_active": true, "kinetic_energy": "F 100%", "motion": "stretches Re–F antisymmetrically"}, {"frequency_cm-1": 599, "symmetry": "Eu (⊥ c)", "relative_intensity": 100, "raman_active": false, "kinetic_energy": "F 83%, Re 17%", "motion": "stretches Re–F antisymmetrically"}, {"frequency_cm-1": 599, "symmetry": "Au (∥ c)", "relative_intensity": 53, "raman_active": false, "kinetic_energy": "F 83%, Re 17%", "motion": "stretches Re–F antisymmetrically"}, {"frequency_cm-1": 682, "symmetry": "Ag", "relative_intensity": null, "raman_active": true, "kinetic_energy": "F 100%", "motion": "stretches Re–F symmetrically"}]}, "ground_state": {"method": "r²SCAN", "program": "dft", "energy_above_hull_meV_per_atom": 0, "magnetic_order": "ferromagnetic", "kind_of_order_is_decided_in_this_method": false}, "notes_on_the_results": {"notes": ["The Born charges, as means over directions and each element's atoms, are 1.40 for Cs, 4.58 for Re and −1.00 for F. A line's dipole needn't follow from the mean Born charges, since their principal values run from −1.92 to −0.48 for F.", "The remaining notes are on the crystal's structure and ground state.", "The magnetic order is undecided, since the lowest states are too close to rank with confidence.", "A distortion to a lower symmetry strains the crystal by up to 2.9% and shifts atoms by up to 0.09 Å, which is averaged out in the structure that is given.", "Without a U, the gap in r²SCAN of a compound with moments on an open d shell can be several times too narrow."]}, "run_times": {"this_property": ["r²SCAN finite-difference Γ-point phonons with their ground state (8 atoms, 320 k-points, spin-polarised): 5.3 min on 16 vCPUs (AMD EPYC).", "r²SCAN single point with Berry-phase polarisation, 25 runs (8 atoms, 7×7×7 k-mesh, spin-polarised): 18 to 41 s each on 16 vCPUs, summing to 11 min.", "HSE06 single point (8 atoms, 60 k-points, spin-polarised): 36 s on 16 vCPUs (AMD EPYC).", "HSE06 DFPT permittivity and Born charges with their ground state (8 atoms, 60 k-points, further k-points of its own for the field's response, spin-polarised): 3.1 min on 32 vCPUs (AMD EPYC).", "Together these used 6.2 vCPU-hours."]}}